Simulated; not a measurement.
{"formula": "YAu2Si", "space_group": "Cmcm", "property": "optical response and colour of a metal", "method": {"name": "r²SCAN", "program": "dft", "known_error": "In our tests on 21 metals, its reflectance near 633 nm missed the measured one by 4 percentage points in the median, but by 19 to 28 in copper, TiN and AuAl₂, and in an earlier test by 38 in VN."}, "notes": ["The spectrum is that of independent particles, without local fields or spin–orbit coupling. The free electrons' damping isn't calculated, but taken as 0.1 eV. The transitions between bands are smeared by 0.1 eV, and their lifetimes, which would smooth peaks and dips, are left out.", "A reflectance is a flat surface's at normal incidence, and the colour is that of its mirror reflection in daylight. They and ε are means over polarisations. The film is free-standing and has that mean ε, and the sunlight is AM1.5G. The sphere is far smaller than the wavelength, and a value for a range is a mean over photon energy.", "r²SCAN puts the filled d bands of Au too high, so any transitions from them begin too low, in a true metal by some tenths of an eV.", "The lowest plasmon is taken as the first energy at which ε₁ rises through zero with an ε₂ under 2, or under 5 if that zero is sharp. The strongest peak of energy loss can lie far higher. Over 8 eV ε₁ often grazes zero, so the plasmon can be many eV wide, and another zero could have counted. Its energy hasn't been tested against measurement."], "caution": "The crystal's structure or ground state is in some doubt; see the notes after the results.", "structure": {"cell": {"a": 4.152, "b": 10.369, "c": 7.067}, "sites": [["Y", "4c", 0, 0.0665, 0.25], ["Au", "8f", 0, 0.3644, 0.0498], ["Si", "4c", 0, 0.7804, 0.25]], "relaxed_in": "r²SCAN", "starting_structure": "a calculated one from the Alexandria database"}, "values": {"unscreened_plasma_energy_of_free_electrons_eV": 3.92, "least_unscreened_plasma_energy_over_polarisations_eV": 3.12, "polarisation_of_plasmon_and_onset": "along a", "lowest_plasmon_eV": 13.14, "interband_onset_eV": null, "reflectance_percent": {"450 nm": 53, "550 nm": 52, "633 nm": 47, "650 nm": 47}, "permittivity_at_633_nm": {"ε1": 10, "ε2": 19}, "interband_ε2": {"0.5 eV": 35, "0.75 eV": 20, "1 eV": 17, "1.25 eV": 17, "1.5 eV": 17, "2 eV": 19, "3 eV": 15, "5 eV": 6.9}, "colour_CIELAB": {"L*": 77, "a*": -2, "b*": -1, "C*": 3}, "sunlight_absorbed_by_an_opaque_piece_percent": 48, "daylight_through_a_10_nm_film_percent": 21, "width_of_hyperbolic_range_eV": 0.0, "absorption_of_a_small_sphere_in_water_um2_per_um3": {"400 to 700 nm": 12, "700 to 1350 nm": 6.2}, "mean_interband_ε2_from_800_to_2500_nm": 20}, "ground_state": {"method": "r²SCAN", "program": "dft", "energy_above_hull_meV_per_atom": 45, "magnetic_order": "none"}, "notes_on_the_results": {"notes": ["The free electrons' plasma energy is 3.92 eV (5.0 along a, 3.4 along b and 3.1 along c). The plasmon is given for light polarised along a, where the crystal conducts best. That polarisation's ε₁ first rises through zero at 1.25 eV, but with an ε₂ of 9.8 that is too damped to count as a plasmon. The lowest zero that is sharp, or has little loss, is the plasmon at 13.14 eV.", "Up to 8 eV, the mean ε₂ of the transitions between bands has a local peak of 23 at 2.2 eV. For light polarised along a, the ε₂ of the transitions between bands is already over 1 at 0.3 eV, the lowest energy that is looked at, so no onset is given. A clear window, in which it stays under 1 just above the plasmon, is looked for only where the plasmon lies under 5 eV.", "At 633 nm, depending on the polarisation, it reflects 48% along a, 51% along b and 43% along c, a contrast of 9 points by the unrounded values.", "The absorption of a small sphere of it in water has no strong, clear peak between 0.5 and 5 eV, but rises to 65 μm² per μm³ by 5 eV. The sphere's plasmon needs ε₁ near −3.5 and a small ε₂.", "From 2.27 eV to 3.69 eV, ε₁ is negative for one polarisation and positive for another, and that is the widest of several such stretches. But to count as hyperbolic it has to be larger in size than ε₂ in both, and no such range is 0.05 eV wide. Within that stretch it comes nearest at 3.06 eV, where ε is 4.0 + 13i along a, −3.4 + 11i along b and −1.1 + 18i along c.", "The remaining notes are on the crystal's structure and ground state.", "The crystal lies 45 meV per atom above another structure of this formula, one built by analogy with a form of RbAu₂Si, in space group Pnma."]}, "run_times": {"this_property": ["r²SCAN single point with independent-particle optics (8 atoms, 432 k-points, 216-point k-mesh for the optics, 109 bands, k·p interpolation between the k-points): 77 s on 4 vCPUs (AMD EPYC)."]}}